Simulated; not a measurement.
{"formula": "W2MoTe4S2", "space_group": "P3m1", "property": "electric field gradients and quadrupole couplings", "method": {"name": "r²SCAN+rVV10", "program": "dft", "known_error": "In our tests on 74 crystals, 83 quadrupole couplings of various elements lay typically 10% from the measured ones, and within 25% four times in five, though small ones can be far off."}, "notes": ["The gradients are for atoms at rest. Vzz is the tensor's principal value of largest size. A coupling is the size of eQVzz/h, for the isotope's tabulated quadrupole moment Q (Stone, IAEA, INDC(NDS)-0833, 2021). A site's number counts its element's sites in the structure's order.", "Spin–orbit coupling is left out, which can move the gradients at and beside W and Te. In our tests it moved some heavy elements' by next to nothing, and Bi's in Bi₂Se₃ by over half.", "We haven't compared a gradient at W1 and W2 with measurement, so the known error doesn't cover it."], "caution": "The crystal's structure or ground state is in some doubt; see the notes after the results.", "structure": {"cell": {"a": 3.398, "c": 21.183}, "sites": [["W", "1a", 0, 0, 0], ["W", "1b", "1/3", "2/3", 0.3138], ["Mo", "1a", 0, 0, 0.6559], ["Te", "1a", 0, 0, 0.2261], ["Te", "1a", 0, 0, 0.4015], ["Te", "1b", "1/3", "2/3", 0.5685], ["Te", "1b", "1/3", "2/3", 0.7433], ["S", "1b", "1/3", "2/3", 0.0705], ["S", "1b", "1/3", "2/3", 0.9296]], "relaxed_in": "r²SCAN+rVV10", "starting_structure": "a calculated one from the Alexandria database"}, "values": {"sites": {"W1": {"Vzz_1e21_V_per_m2": -20.7, "asymmetry": 0.0}, "W2": {"Vzz_1e21_V_per_m2": -13.7, "asymmetry": 0.0}, "Mo": {"Vzz_1e21_V_per_m2": -4.08, "asymmetry": 0.0, "isotope": "95Mo", "quadrupole_coupling_size_MHz": 2.17, "highest_NQR_line_MHz": 0.651}, "Te1": {"Vzz_1e21_V_per_m2": -15.5, "asymmetry": 0.0}, "Te2": {"Vzz_1e21_V_per_m2": -14.8, "asymmetry": 0.0}, "Te3": {"Vzz_1e21_V_per_m2": -19.2, "asymmetry": 0.0}, "Te4": {"Vzz_1e21_V_per_m2": -20.3, "asymmetry": 0.0}, "S1": {"Vzz_1e21_V_per_m2": -6.52, "asymmetry": 0.0, "Vzz_axis": "along c", "isotope": "33S", "quadrupole_coupling_size_MHz": 10.9, "highest_NQR_line_MHz": 5.47}, "S2": {"Vzz_1e21_V_per_m2": -6.84, "asymmetry": 0.0, "Vzz_axis": "along c", "isotope": "33S", "quadrupole_coupling_size_MHz": 11.5, "highest_NQR_line_MHz": 5.74}}}, "ground_state": {"method": "r²SCAN+rVV10", "program": "dft", "energy_above_hull_meV_per_atom": 102, "magnetic_order": "none"}, "notes_on_the_results": {"notes": ["By Löwdin's projections, S1's p orbital along the axis of Vzz holds 1.57 electrons, and the two across it 1.42 each on average; S2's p orbital along the axis of Vzz holds 1.58 electrons, and the two across it 1.41 each on average. These counts move charge from anions to cations, so they compare only between sites with like neighbours, and to about 0.03 electron. In our tests an imbalance of under 0.2 electron followed the gradient poorly.", "At W1, W2, Mo, Te1, Te2, Te3 and Te4, a coarser mesh of k-points may change the gradient by up to a quarter, or by 0.04 × 10²¹ V/m² where it is small.", "The remaining notes are on the crystal's structure and ground state.", "The ground state's bands, in r²SCAN+rVV10, touch or overlap only slightly, and that functional can close a real gap."]}, "run_times": {"this_property": ["r²SCAN+rVV10 single point with electric field gradients, 2 runs (9 atoms): 13 s (900 k-points) and 33 s (2,304 k-points) on 16 vCPUs (AMD EPYC).", "r²SCAN+rVV10 single point (9 atoms, 450 k-points): 57 s on 4 vCPUs (AMD EPYC).", "Together these used 16 vCPU-minutes."]}}